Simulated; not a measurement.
{"formula": "YHf2F11", "space_group": "Ibam", "property": "lattice thermal conductivity", "of": {"temperature_K": 300}, "method": {"name": "the phonons' Boltzmann equation with three-phonon, four-phonon and isotope scattering, and wave-like tunnelling between branches, on forces from r²SCAN", "program": "The DFT code, phono3py 4.13 and FourPhonon 1.3, with our own scripts for the force constants", "known_error": "In our test of r²SCAN near 300 K on 7 crystals with such strongly damped phonons, it was typically a factor of 1.4 from the measured value, and mostly too low."}, "notes": ["The crystal is taken as perfectly ordered, and any mixing of its elements on one kind of site, as in a solid solution, would usually lower the conductivity, and greatly if their masses differ widely.", "The conductivity is a mean over directions, for the perfect lattice as it is at 0 K, whether or not that survives to this temperature.", "The force constants were fitted to the forces in 50 randomly displaced supercells, with Born charges found by perturbation theory with r²SCAN.", "The strongest bonds set the cubic forces' share, which says little of a loosely held atom.", "The carriers' medians are weighted by the heat that each mode carries, and that of the free path needn't be the product of the other two. These medians follow whichever modes still carry the heat, so more scattering can raise them.", "Branches are counted from the lowest at each wavevector.", "The phonons' mesh has 250 wavevectors, and a listed mode's share of the heat is that of all its equivalent wavevectors together. The modes nearest Γ also stand for the longer waves that the mesh misses, so their shares, and those of the lowest frequencies, depend on the mesh. The four-phonon rates are sampled at random, so the lifetime and share of a mode that is scattered mostly that way can be far off.", "Tunnelling between branches is in the conductivity, and is left out of the shares of the heat and of the medians.", "An element's sites are numbered in the order in which the structure lists them.", "Wavevectors q are in the reciprocal axes of the conventional cell.", "The values leave out spin–orbit coupling.", "The remaining notes are on the crystal's structure and ground state.", "The gap of a halide in r²SCAN is typically 25 to 35% too narrow, by our tests."], "caution": "Some of these results are doubtful; see the notes after them.", "structure": {"cell": {"a": 7.698, "b": 9.872, "c": 10.589}, "sites": [["Y", "4a", 0, 0, 0.25], ["Hf", "8j", 0.1365, 0.3186, 0], ["F", "4d", 0.5, 0, 0], ["F", "8j", 0.129, 0.7176, 0], ["F", "16k", 0.1011, 0.1814, 0.1399], ["F", "16k", 0.2297, 0.0751, 0.3675]], "relaxed_in": "r²SCAN", "starting_structure": "a calculated one from the Alexandria database"}, "values": {"conductivity_W_per_m_K": 1.4, "conductivity_by_axis_W_per_m_K": {"a": 1.7, "b": 1.5, "c": 0.98}, "isotopically_pure_conductivity_W_per_m_K": 1.4, "conductivity_in_100_nm_grains_W_per_m_K": 1.3, "conductivity_by_axis_within_one_100_nm_grain_W_per_m_K": {"a": 1.6, "b": 1.4, "c": 0.87}, "frequency_below_which_heat_is_carried_in_100_nm_grains_cm-1": {"50%": 73, "90%": 257}, "percent_of_heat_by_the_lowest_three_branches_in_100_nm_grains": 37, "lattice_thermal_diffusivity_mm2_per_s": 0.58, "isochoric_heat_capacity_MJ_per_m3_K": 2.43, "heat_carriers": {"median_free_path_nm": 3.0, "median_speed_km_per_s": 2.4, "median_lifetime_ps": 1.3, "percent_of_heat_capacity_that_carries_half_the_heat": 0.97}, "frequency_below_which_heat_is_carried_cm-1": {"50%": 56, "90%": 240}, "percent_of_heat_by_frequency_cm-1": {"0 to 50": 42, "50 to 100": 25, "100 to 150": 10, "150 to 200": 8, "200 to 250": 6, "250 to 300": 3, "300 to 350": 3, "over 350": 3}, "percent_of_heat_by_branch": {"1": 7, "2": 30, "3": 8, "4": 4, "5": 5, "6": 3, "7 to 84": 43}, "modes_that_carry_the_most_heat": [{"branch": 2, "at": "q = (0, 1/5, 0)", "equivalent_wavevectors": 2, "frequency_cm-1": 25, "speed_km_per_s": 3.6, "lifetime_ps": 27, "percent_of_heat": 6.0}, {"branch": 2, "at": "q = (0, 1/5, 1/5)", "equivalent_wavevectors": 4, "frequency_cm-1": 31, "speed_km_per_s": 3.2, "lifetime_ps": 17, "percent_of_heat": 5.4}, {"branch": 2, "at": "q = (0, 0, 1/5)", "equivalent_wavevectors": 2, "frequency_cm-1": 20, "speed_km_per_s": 3.1, "lifetime_ps": 31, "percent_of_heat": 4.8}, {"branch": 5, "at": "q = (1/5, 0, 0)", "equivalent_wavevectors": 2, "frequency_cm-1": 55, "speed_km_per_s": 6.0, "lifetime_ps": 3.8, "percent_of_heat": 3.3}, {"branch": 2, "at": "q = (1/5, 1/5, 0)", "equivalent_wavevectors": 4, "frequency_cm-1": 38, "speed_km_per_s": 3.3, "lifetime_ps": 8.3, "percent_of_heat": 3.2}, {"branch": 3, "at": "q = (1/5, 0, 0)", "equivalent_wavevectors": 2, "frequency_cm-1": 31, "speed_km_per_s": 3.6, "lifetime_ps": 9.3, "percent_of_heat": 2.9}, {"branch": 2, "at": "q = (1/5, 0, 1/5)", "equivalent_wavevectors": 4, "frequency_cm-1": 32, "speed_km_per_s": 2.7, "lifetime_ps": 10, "percent_of_heat": 2.6}, {"branch": 1, "at": "q = (0, 1/5, 1/5)", "equivalent_wavevectors": 4, "frequency_cm-1": 25, "speed_km_per_s": 2.6, "lifetime_ps": 12, "percent_of_heat": 2.3}], "heat_capacity_weighted_anharmonic_linewidth_percent_of_frequency": 6.9, "cubic_forces_at_classical_thermal_displacements_percent_of_harmonic": 16, "four_phonon_percent_of_heat_carrying_phonons_scattering": 21, "tunnelling_percent_of_conductivity": 44}, "ground_state": {"method": "r²SCAN", "program": "dft", "energy_above_hull_meV_per_atom": 7, "magnetic_order": "none"}, "notes_on_the_results": {"notes": ["The conductivity would be 26% higher without four-phonon scattering, and unchanged in the relaxation-time approximation.", "Our own correction for the longest sound waves, which phono3py's mesh samples poorly, gives 8% of the conductivity.", "The grains' walls are taken to scatter every phonon. The conductivity in grains includes 0.61 W/(m K) of tunnelling, which was calculated again with the walls' scattering added to the modes' widths. The values by axis within one grain include tunnelling.", "Tunnelling isn't calculated again for the mean values without four-phonon scattering and with one isotope of each element, but is held at 0.61 W/(m K).", "By the fitted force constants, the lowest optical mode at Γ is 27 cm⁻¹, with 91% of its kinetic energy on F (58% on F3 and 18% on F4); and the lowest mode of the waves that double the cell, at q = (1/2, 1/2, 0), is 37 cm⁻¹, with 86% of its kinetic energy on F (37% on F3 and 20% on F1) and 14% on Hf. Under 40 cm⁻¹ the fit can be off by tens of cm⁻¹, and can hide a weak instability. A mode can be low because its atoms are heavy, so these shares needn't show which atom is held most loosely.", "At 300 K its phonons are strongly damped. Heat then also shifts their frequencies, which is left out, and can change the value by a third or more.", "A separate calculation of its harmonic spectrum, by frozen waves, found no imaginary mode at its own wavevectors."]}, "run_times": {"this_property": ["Drawing of randomly displaced supercells: 2 s on 4 vCPUs (AMD EPYC).", "r²SCAN single point, 54 runs: from 12 s (112 atoms, 2 k-points) to 63 s (140 atoms, 2×2×2 k-mesh) on 16 vCPUs, summing to 19 min.", "r²SCAN DFPT permittivity and Born charges with their ground state (28 atoms, 3×3×3 k-mesh, further k-points of its own for the field's response): 18 s on 16 vCPUs (AMD EPYC).", "phono3py and FourPhonon, phonon Boltzmann transport with three-phonon scattering and randomly sampled four-phonon processes, after a fit of force constants to given forces (28 atoms, 250 three-phonon q-points): 4.6 min on 16 vCPUs (Intel Xeon).", "Together these used 6.4 vCPU-hours."]}}